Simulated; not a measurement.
{"conductor": "Mo (bcc)", "grain_boundary": "asymmetric 52.2° boundary (3 -4 0)/(2 -11 10) (Σ75)", "guest": "C", "series": ["One C atom in each repeat of the asymmetric 52.2° boundary (3 -4 0)/(2 -11 10) (Σ75) of Mo (bcc)"], "method_of_the_energies": "Plane-wave PAW DFT in our DFT code, at 0 K, without vibrations or spin–orbit coupling. The periodic cell has 296 atoms, and two boundaries about 16 Å apart, which an inversion makes alike. r²SCAN relaxed its atoms (to 0.015 eV/Å, on a coarser mesh, and without the program's test for saddles) and its third vector. The energies are single points on a mesh of 14 k-points in the whole zone, in a single layer along the normal, with a Gaussian smearing of 0.15 eV extrapolated to none, and with the search for lower electronic states on. Those in PBEsol and RPBE are on r²SCAN's structures, scaled evenly to each method's own bulk volume. The plane waves fade out smoothly around 540 eV in r²SCAN, 510 eV in PBEsol and 510 eV in RPBE. The segregation energy is the cost of moving the guest to the boundary from the perfect crystal, so a negative one favours the boundary. In the perfect crystal the guest has the lowest of 2 forms that r²SCAN relaxed, in holes that a learned potential proposed or in an atom's place. That cell is fixed, and has 144 sites and 64 k-points. Any of the host's atoms that are gained or lost count at the bulk's energy. The clean boundary has the same cutoffs and k-points.", "method_of_the_resistance": "Landauer transmission at zero bias between two semi-infinite perfect crystals, from plane-wave PAW DFT in our DFT code, in r²SCAN, PBEsol and LAK (the meta-GGA of Lebeda, Aschebrock and Kümmel), all on one structure. The junction's potential comes from a slab of 437 atoms, with about 15 Å or more of each crystal, k-points that span 38 Å or more, a Gaussian smearing of 0.1 eV and no search for lower electronic states. Each crystal's potential comes from a bulk run of its own. The plane waves fade out smoothly around 540 eV in r²SCAN, 510 eV in PBEsol and 570 eV in LAK. The conductance per area, G, is averaged over the electrons' energies at 300 K, with the atoms at rest, and is summed over 32 inequivalent k-points in r²SCAN, on a fixed mesh of 10×6. With G₁ and G₂ the perfect crystals' ballistic conductances, the specific resistance is 1/G − (1/G₁ + 1/G₂)/2, a formula that takes the arriving electrons' directions to be randomised. 1 fΩ m² is 10⁻¹⁵ Ω m². The junction is one boundary of the periodic cell, cut midway to the next on each side, and not relaxed again. The program's second, refined self-consistent run was left out.", "structure_found_by": "The clean boundary is the lowest that r²SCAN relaxed after a search on learned potentials. The learned potential PET-MAD relaxed one C atom in each of 250 of the boundary's holes, which gave 140 unlike sites that lie within 4 Å of its plane and beside a disturbed atom. This series takes that potential's three lowest, and others spread evenly over its ranks. This one was number 2 from the lowest, and r²SCAN relaxed it, with no annealing. The guests repeat with the cell.", "tests": "For three lone O and C atoms at such boundaries in Ru and Cu, finer meshes at the boundary changed the segregation energy by at most 0.025 eV (2.5%). A finer sum over k-points, with 15 Å of each crystal in place of 11, changed the added resistance by at most 3% of itself. Thicker grains weren't tested with a guest. Without one, grains about 1.7 times as thick changed the resistance by 7% in MoSi2, by 4% in Cu and by under 2% in seven other conductors. On 15 ordered grain boundaries in 11 conductors, 25 Å of each crystal in the slab changed the resistance by at most 0.5%. As a second code, SIESTA with TBtrans repeated 21 of our smaller general boundaries and faults in PBEsol, on the same structures and by the same formula. Of those, 9 had guests, and all were drawn at random. Our DFT code's whole resistance differed from SIESTA's by a median 0.9%, and by at most 19%.", "lab_check": "We found no usable measurement of what a known amount of an impurity adds to a boundary's resistance. On elemental metals' clean boundaries this method missed its lab check, as in earlier studies, since real polycrystals resisted up to several times as much. These energies haven't been compared with measurements.", "geometry": {"chosen": "At random, from the boundaries with unlike planes on the two sides that fit a small periodic cell, are turned by over 15° and lie over 10° from a symmetric one, leaving out those near Σ3 to Σ11. It stands for a general boundary, but isn't a draw from a real film's.", "lower grain": {"plane": "(3 -4 0)", "along_x": "[0 0 -1]"}, "upper grain": {"plane": "(2 -11 10)", "along_x": "[-1 -2 -2]"}, "disorientation_deg": 52.2, "that_smallest_equivalent_rotation's_axis_from_the_boundary's_normal_deg": 90, "sigma": 75, "largest_strain_of_either_grain_in_the_plane_percent": 0.0, "r²SCAN_lattice_constants_A": [3.151, 3.151, 3.151]}, "guests_per_nm2": 0.67, "segregation_energy_eV": {"r²SCAN": -2.21, "PBEsol": -2.25, "RPBE": -1.99}, "resistance": {"r²SCAN": {"specific_resistance_fOhm_m2": 0.958, "conductance_per_fOhm_m2": 0.5532, "perfect_crystal's_ballistic_conductance_per_fOhm_m2": {"lower grain": 1.19, "upper grain": 1.17}, "percent_of_channels_reflected": {"lower grain": 53.4, "upper grain": 52.7}, "percent_that_must_reflect_for_want_of_a_channel_at_the_same_wavevector_of_this_cell": {"lower grain": 6.0, "upper grain": 4.0}, "change_in_the_resistance_on_every_other_k_point_percent": 0.3}, "PBEsol": {"specific_resistance_fOhm_m2": 0.921, "conductance_per_fOhm_m2": 0.5735, "perfect_crystal's_ballistic_conductance_per_fOhm_m2": {"lower grain": 1.22, "upper grain": 1.21}, "percent_of_channels_reflected": {"lower grain": 53.2, "upper grain": 52.5}, "percent_that_must_reflect_for_want_of_a_channel_at_the_same_wavevector_of_this_cell": {"lower grain": 5.0, "upper grain": 4.0}, "change_in_the_resistance_on_every_other_k_point_percent": 0.4}, "LAK": {"specific_resistance_fOhm_m2": 1.01, "conductance_per_fOhm_m2": 0.5284, "perfect_crystal's_ballistic_conductance_per_fOhm_m2": {"lower grain": 1.15, "upper grain": 1.13}, "percent_of_channels_reflected": {"lower grain": 53.9, "upper grain": 53.1}, "percent_that_must_reflect_for_want_of_a_channel_at_the_same_wavevector_of_this_cell": {"lower grain": 6.0, "upper grain": 4.0}, "change_in_the_resistance_on_every_other_k_point_percent": 0.4}}, "its_range_across_methods_as_percent_of_their_mean": 9.5, "resistivity_that_one_such_boundary_across_a_line_every_10_nm_would_add_uOhm_cm": {"r²SCAN": 9.58, "PBEsol": 9.21, "LAK": 10.1}, "the_clean_boundary": {"r²SCAN_energy_J_m2": 2.03, "specific_resistance_fOhm_m2": {"r²SCAN": 0.945, "PBEsol": 0.906, "LAK": 0.999}}, "added_resistance": {"fOhm_m2": {"r²SCAN": 0.014, "PBEsol": 0.015, "LAK": 0.014}, "as_percent_of_the_clean": {"r²SCAN": 1.5, "PBEsol": 1.6, "LAK": 1.4}, "agreement": "It's within our margin of 1.5% in some of the methods.", "fOhm_m2_on_every_other_k_point": {"r²SCAN": 0.02, "PBEsol": 0.02, "LAK": 0.02}}, "the_boundary": {"about": "In r²SCAN, against the perfect crystal with as many atoms. An atom is disturbed if its dozen or so nearest neighbours lie, as a root mean square, over 0.27 Å from their places on either side. Those counts, the distances and the holes are of the host's atoms alone. A guest's neighbours reach to 1.25 times its shortest bond to another element, allowing for the atoms' sizes.", "guests": [{"height_over_the_boundary's_plane_A": 0.8, "neighbours_A": [["Mo", 2.13], ["Mo", 2.19], ["Mo", 2.23], ["Mo", 2.25], ["Mo", 2.33], ["Mo", 2.34], ["Mo", 2.51]], "Voronoi_volume_A3": 11.2, "Bader_charge_e": -1.47}], "the_guest_in_the_bulk": {"sort": "an added atom", "neighbours_A": [["Mo", 1.95], ["Mo", 1.95], ["Mo", 2.18], ["Mo", 2.18], ["Mo", 2.18], ["Mo", 2.18]], "Voronoi_volume_A3": 9.2, "Bader_charge_e": -1.56}, "farthest_that_a_host_atom_moved_A": 0.16, "with_the_guests": {"repeat's_area_A2": 148.9, "excess_volume_A3_per_A2": 0.24, "disturbed_atoms_per_nm2": 31.6, "thickness_of_their_layer_A": 5.2, "change_in_pairs_within_3.8_A_per_nm2": {"Mo–Mo": -6.0}, "shortest_distances_A": {"Mo–Mo": {"here": 2.4, "in_the_bulk": 2.73}}, "roomiest_hole's_distance_to_its_atoms_A": {"here": 2.22, "in_the_bulk": 1.76}}, "clean": {"repeat's_area_A2": 148.9, "excess_volume_A3_per_A2": 0.23, "disturbed_atoms_per_nm2": 31.6, "thickness_of_their_layer_A": 5.2, "change_in_pairs_within_3.8_A_per_nm2": {"Mo–Mo": -7.4}, "shortest_distances_A": {"Mo–Mo": {"here": 2.39, "in_the_bulk": 2.73}}, "roomiest_hole's_distance_to_its_atoms_A": {"here": 2.23, "in_the_bulk": 1.76}}}, "structure": {"repeat_in_the_plane_A": [[9.4523, 0.0, 0.0], [-3.1508, 15.7539, 0.0]], "lower_crystal": {"fills_the_heights_below_A": -0.158, "vectors_A": [[-3.1508, 0.0, 0.0], [0.0, -15.7539, 0.0], [1.5754, -2.2055, 0.3151]], "atoms_A": [["Mo", 4.726, 7.877, 0.0]]}, "atoms_between_A": [["Mo", 4.726, 7.878, -0.004], ["Mo", -1.575, 7.877, 0.0], ["Mo", 1.576, 7.876, 0.004], ["Mo", 3.179, 5.676, 0.303], ["Mo", 6.325, 5.673, 0.305], ["Mo", 0.029, 5.671, 0.31], ["Mo", 1.613, 3.467, 0.613], ["Mo", 4.761, 3.467, 0.614], ["Mo", 7.911, 3.465, 0.62], ["Mo", 3.17, 1.251, 0.931], ["Mo", 0.013, 1.252, 0.932], ["Mo", 6.312, 1.254, 0.933], ["Mo", -1.593, 14.806, 1.266], ["Mo", 4.701, 14.809, 1.271], ["Mo", 1.553, 14.81, 1.282], ["Mo", 6.256, 12.618, 1.586], ["Mo", -0.042, 12.621, 1.589], ["Mo", 3.104, 12.616, 1.597], ["Mo", -1.62, 10.401, 1.888], ["Mo", 4.685, 10.407, 1.898], ["Mo", 1.537, 10.404, 1.904], ["Mo", 0.0, 8.177, 2.202], ["Mo", 6.286, 8.178, 2.205], ["Mo", 3.15, 8.178, 2.221], ["Mo", 7.916, 5.981, 2.528], ["Mo", 4.763, 5.989, 2.534], ["Mo", 1.616, 5.973, 2.538], ["Mo", 3.212, 3.808, 2.804], ["Mo", 0.057, 3.796, 2.805], ["Mo", 6.36, 3.809, 2.808], ["Mo", 1.62, 1.561, 3.085], ["Mo", 4.77, 1.569, 3.112], ["Mo", 7.906, 1.555, 3.113], ["Mo", 6.253, 15.107, 3.489], ["Mo", -0.041, 15.104, 3.52], ["Mo", 3.093, 15.111, 3.526], ["Mo", -1.656, 12.945, 3.793], ["Mo", 4.643, 12.965, 3.804], ["Mo", 1.491, 12.974, 3.831], ["Mo", -0.084, 10.75, 4.055], ["Mo", 6.212, 10.745, 4.066], ["Mo", 3.068, 10.726, 4.081], ["Mo", -1.609, 8.468, 4.343], ["Mo", 1.603, 8.452, 4.394], ["Mo", 4.709, 8.487, 4.413], ["Mo", 6.385, 6.257, 4.792], ["Mo", 0.079, 6.229, 4.807], ["Mo", 3.225, 6.283, 4.813], ["Mo", 4.863, 4.137, 5.028], ["Mo", 1.715, 4.085, 5.028], ["Mo", 8.009, 4.103, 5.03], ["Mo", 0.136, 1.876, 5.157], ["Mo", 3.282, 1.891, 5.174], ["Mo", 6.411, 1.898, 5.197], ["Mo", -1.737, 15.403, 5.728], ["Mo", 4.513, 15.365, 5.853], ["Mo", 1.377, 15.391, 6.042], ["Mo", 6.108, 13.313, 6.096], ["Mo", 2.909, 13.236, 6.103], ["Mo", -0.231, 13.253, 6.139], ["Mo", 1.393, 11.018, 6.198], ["Mo", 4.557, 11.106, 6.203], ["Mo", -1.777, 11.062, 6.205], ["Mo", -0.098, 8.774, 6.312], ["Mo", 6.251, 8.741, 6.463], ["Mo", 3.175, 8.799, 6.616], ["Mo", 8.095, 6.571, 7.19], ["Mo", 4.866, 6.619, 7.206], ["Mo", 8.219, 1.868, 7.212], ["Mo", 3.471, 4.249, 7.239], ["Mo", 1.779, 6.329, 7.246], ["Mo", 0.274, 4.128, 7.254], ["Mo", 1.994, 1.875, 7.263], ["Mo", 6.641, 4.406, 7.298], ["Mo", 5.143, 2.155, 7.334], ["Mo", 1.137, 8.857, 8.374], ["Mo", -1.575, 9.467, 8.416], ["Mo", 2.677, 11.108, 8.435], ["Mo", 5.268, 10.175, 8.451], ["Mo", 4.233, 13.226, 8.485], ["Mo", -0.018, 11.685, 8.497], ["Mo", 6.813, 12.385, 8.501], ["C", 2.992, 7.628, 8.528], ["Mo", 1.507, 13.906, 8.585], ["Mo", -1.125, 14.676, 8.589], ["Mo", 5.709, 15.39, 8.728], ["Mo", 6.195, 0.292, 8.94], ["Mo", 3.5, 1.003, 9.209], ["Mo", 0.734, 1.886, 9.4], ["Mo", 7.589, 2.691, 9.449], ["Mo", 2.306, 4.054, 9.558], ["Mo", 4.976, 3.355, 9.579], ["Mo", -0.289, 4.896, 9.656], ["Mo", 6.552, 5.585, 9.716], ["Mo", 3.982, 6.231, 9.802], ["Mo", 1.397, 6.924, 10.094], ["Mo", -1.166, 7.709, 10.174], ["Mo", 5.718, 8.406, 10.235], ["Mo", 3.135, 9.12, 10.308], ["Mo", 0.474, 9.991, 10.574], ["Mo", 7.295, 10.705, 10.631], ["Mo", 4.666, 11.423, 10.666], ["Mo", 2.048, 12.182, 10.755], ["Mo", -0.613, 12.917, 10.801], ["Mo", 6.218, 13.651, 10.864], ["Mo", 3.587, 14.371, 10.962], ["Mo", 0.931, 15.063, 11.094], ["Mo", 1.425, 0.048, 11.234], ["Mo", 8.222, 0.78, 11.346], ["Mo", 5.6, 1.502, 11.46], ["Mo", 2.953, 2.241, 11.601], ["Mo", 0.316, 3.007, 11.713], ["Mo", 7.15, 3.739, 11.802], ["Mo", 4.523, 4.454, 11.899], ["Mo", 1.915, 5.184, 12.006], ["Mo", -0.715, 5.931, 12.119], ["Mo", 6.131, 6.653, 12.201], ["Mo", 3.538, 7.397, 12.318], ["Mo", 0.933, 8.144, 12.453], ["Mo", -1.698, 8.887, 12.559], ["Mo", 5.143, 9.612, 12.64], ["Mo", 2.552, 10.365, 12.757], ["Mo", -0.086, 11.12, 12.87], ["Mo", 6.731, 11.86, 12.949], ["Mo", 4.11, 12.58, 13.032], ["Mo", 1.472, 13.314, 13.131], ["Mo", -1.169, 14.051, 13.234], ["Mo", 5.645, 14.772, 13.335], ["Mo", 3.005, 15.497, 13.448], ["Mo", 3.526, 0.477, 13.564], ["Mo", 0.879, 1.205, 13.672], ["Mo", 7.695, 1.939, 13.781], ["Mo", 5.071, 2.676, 13.893], ["Mo", 2.444, 3.41, 13.998], ["Mo", -0.182, 4.149, 14.105], ["Mo", 6.646, 4.885, 14.211], ["Mo", 4.037, 5.618, 14.31], ["Mo", 1.425, 6.357, 14.419], ["Mo", -1.195, 7.095, 14.525], ["Mo", 5.64, 7.834, 14.631], ["Mo", 3.033, 8.574, 14.739], ["Mo", 0.41, 9.314, 14.851], ["Mo", 7.235, 10.054, 14.95], ["Mo", 4.622, 10.794, 15.051], ["Mo", 2.001, 11.529, 15.154], ["Mo", -0.629, 12.266, 15.258], ["Mo", 6.189, 12.999, 15.36], ["Mo", 3.555, 13.729, 15.46], ["Mo", 0.922, 14.457, 15.569], ["Mo", -1.715, 15.188, 15.677]], "upper_crystal": {"fills_the_heights_above_A": 15.729, "vectors_A": [[-9.4523, 0.0, 0.0], [3.1508, -15.7539, 0.0], [-2.6256, 0.7352, 0.105]], "atoms_A": [["Mo", 1.436, -0.566, 15.677]]}}, "run_times": ["relaxations of the guest in the boundary's holes, on the learned potential PET-MAD (296 atoms): 658 s on 32 vCPUs (AMD EPYC).", "r²SCAN relaxation of the boundary with its guest, in our DFT code (296 atoms): 37 s on one H200.", "r²SCAN single points of the grains' perfect crystals, in our DFT code, 2 runs (1 atoms): 7 to 11 s each on one H200.", "r²SCAN relaxation of the clean boundary, in our DFT code (294 atoms): 13 s on one H200.", "relaxations of the guest in the perfect crystal's holes, on the learned potential PET-MAD (145 atoms): 44 s on 32 vCPUs (AMD EPYC).", "r²SCAN relaxation of the guest in the perfect crystal, in our DFT code, 2 runs (144 to 145 atoms): 14 to 24 s each on one H200.", "r²SCAN single point of the perfect supercell, in our DFT code, 2 runs (144 atoms): 8 to 79 s each on one H200.", "r²SCAN single point of the guest in the perfect crystal, in our DFT code (145 atoms): 89 s on one H200.", "PBEsol relaxation of the bulk, in our DFT code (1 atoms): 7 s on 16 vCPUs (AMD EPYC).", "PBEsol single point of the guest in the perfect crystal, in our DFT code (145 atoms): 55 s on one H200.", "PBEsol single point of the perfect supercell, in our DFT code (144 atoms): 38 s on one H200.", "RPBE relaxation of the bulk, in our DFT code (1 atoms): 9 s on 16 vCPUs (AMD EPYC).", "RPBE single point of the guest in the perfect crystal, in our DFT code (145 atoms): 60 s on one H100.", "RPBE single point of the perfect supercell, in our DFT code (144 atoms): 38 s on one H200.", "r²SCAN single point of the bicrystal with its guests, in our DFT code (296 atoms): 168 s on one H100.", "PBEsol single point of the bicrystal with its guests, in our DFT code (296 atoms): 92 s on one H200.", "PBEsol single points of the grains' perfect crystals, in our DFT code (1 atoms): 12 s on one H200.", "RPBE single point of the bicrystal with its guests, in our DFT code (296 atoms): 90 s on one H200.", "RPBE single points of the grains' perfect crystals, in our DFT code (1 atoms): 12 s on one H200.", "r²SCAN single point of the bicrystal, in our DFT code (294 atoms): 154 s on one H200.", "PBEsol single point of the bicrystal, in our DFT code (294 atoms): 83 s on one H200.", "RPBE single point of the bicrystal, in our DFT code (294 atoms): 97 s on one H100.", "r²SCAN transmission in our DFT code (437 atoms): 903 s on one H100.", "PBEsol transmission in our DFT code, 2 runs (436 to 437 atoms): 451 to 469 s each on one H200.", "LAK transmission in our DFT code, 2 runs (436 to 437 atoms): 579 to 591 s each on one H200.", "r²SCAN transmission in our DFT code (436 atoms): 521 s on one H200.", "r²SCAN relaxation of the boundary with its guests taken out again, in our DFT code (294 atoms): 29 s on one H200."]}